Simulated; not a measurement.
{"formula": "Fe5Rh", "space_group": "C2/m", "property": "electric field gradients and quadrupole couplings", "method": {"name": "r²SCAN", "program": "dft", "known_error": "In our tests on 74 crystals, none a known magnet or with a U, 83 quadrupole couplings lay typically 10% from the measured ones, but small ones can be far off, and in four salts with nearly degenerate d orbitals Fe's Mössbauer splittings were mostly 1.6 to 3 times too large."}, "notes": ["The gradients are for atoms at rest. Vzz is the tensor's principal value of largest size. A site's number counts its element's sites in the structure's order.", "The gradients are those of the magnetic state, whose order, uneven filling of the orbitals or slight distortion can give a site a gradient or an asymmetry that the structure's symmetry forbids. Where it makes a site's atoms differ, the largest is given.", "The remaining notes are on the crystal's structure and ground state.", "r²SCAN puts the magnetic metals Cr, Fe and Co too low in energy beside many of their compounds, so one that has been made can seem unstable, most of all where that element is among its competing phases.", "r²SCAN can give a metal moments that are too large, or that the real one lacks, and can choose the wrong order."], "caution": "Some of these results are doubtful; see the notes after them.", "values": {"sites": {"Fe1": {"Vzz_1e21_V_per_m2": 0.87, "asymmetry": 0.58, "Vzz_axis": "at 39° to its shortest bond (to Fe)"}, "Fe2": {"Vzz_1e21_V_per_m2": 0.75, "asymmetry": 0.16, "Vzz_axis": "at 36° to its shortest bond (to Fe)"}, "Fe3": {"Vzz_1e21_V_per_m2": -0.55, "asymmetry": 0.66, "Vzz_axis": "at 89° to its shortest bond (to Fe)"}, "Rh": {"Vzz_1e21_V_per_m2": 1.45, "asymmetry": 0.57}}}, "structure": {"cell": {"a": 9.219, "b": 2.901, "c": 5.811, "beta": 108.53}, "sites": [["Fe", "2a", 0, 0, 0], ["Fe", "4i", 0.3316, 0, 0.6717], ["Fe", "4i", 0.332, 0, 0.1607], ["Rh", "2c", 0, 0, 0.5]], "relaxed_in": "r²SCAN", "starting_structure": "a calculated one from the Alexandria database"}, "ground_state": {"method": "r²SCAN", "program": "dft", "energy_above_hull_meV_per_atom": 1, "magnetic_order": "ferromagnetic"}, "notes_on_the_results": {"notes": ["At Fe3, a coarser mesh of k-points changes the gradient by 7%.", "By Löwdin's projections, Fe1's d orbitals hold 6.78 electrons, and dxy + dx²−y² − (dxz + dyz)/2 − dz² is +0.02, with z along the axis of Vzz; Fe2's d orbitals hold 6.69 electrons, and dxy + dx²−y² − (dxz + dyz)/2 − dz² is +0.07, with z along the axis of Vzz; Fe3's d orbitals hold 6.70 electrons, and dxy + dx²−y² − (dxz + dyz)/2 − dz² is −0.07, with z along the axis of Vzz. These counts move charge from anions to cations, so they compare only between sites with like neighbours, and to about 0.03 electron. A positive imbalance makes Vzz more positive, but uneven p orbitals, which aren't counted, often outweigh it.", "At Rh, a coarser mesh of k-points may change the gradient by up to a quarter, or by 0.04 × 10²¹ V/m² where it is small.", "The remaining notes are on the crystal's structure and ground state.", "The ground state leaves out spin–orbit coupling, which is strong on Rh, and can change or remove the moments, and with them the order and any gap."]}, "run_times": {"this_property": ["r²SCAN single point with electric field gradients, 2 runs (6 atoms, spin-polarised): 70 s (2,916 k-points) and 2.4 min (5,670 k-points) on 16 vCPUs (AMD EPYC).", "r²SCAN single point (6 atoms, 1,152 k-points, spin-polarised): 39 s on 16 vCPUs (AMD EPYC).", "Together these used 67 vCPU-minutes."]}}